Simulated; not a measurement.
{"formula": "Ba2Ti5O9", "space_group": "Pmm2", "property": "phonon spectrum", "method": {"name": "harmonic phonons by finite displacements in r²SCAN+U", "program": "Our DFT code for the forces and phonopy 4.13 for the dynamical matrices, with our own scripts for the force constants, their interpolation and the sums", "known_error": "In our tests of r²SCAN, 11 of 136 crystals with a measured structure had an imaginary mode, and in 7 crystals whose lowest mode was at 20i to 73i cm⁻¹, VASP's lay within 9 cm⁻¹ of it. Those tests had phonopy's usual interpolation, and not this one, which hasn't been tested against measurement. It's least sure for the softest sound waves, which it can make too stiff or too soft, above all in layers, chains or molecules."}, "notes": ["The force constants are from frozen waves at 10 distinct wavevectors, on a superlattice that is at least 11 Å across.", "The k-mesh stands for a supercell 40 Å across, and not the 48 or more that we aim at in a metal, to keep within our limits on one calculation's memory and time.", "The zone's boundary is listed only where a wave doubles the cell.", "A negative frequency is an imaginary one.", "Wavevectors q are in the reciprocal axes of the conventional cell.", "The remaining notes are on the crystal's structure and ground state.", "r²SCAN+U can choose the wrong magnetic order, or give one to a crystal that really has none.", "A U can give moments to a compound with one d electron that really has none, as it does the metal SrVO₃, and VO₂, whose ions really pair.", "With a U, an order of the d orbitals can distort a crystal far more than it really does."], "caution": "Some of these results are doubtful; see the notes after them.", "structure": {"cell": {"a": 4.041, "b": 12.231, "c": 4.023}, "sites": [["Ba", "2g", 0, 0.3349, 0], ["Ti", "1a", 0, 0, 0.4984], ["Ti", "1c", 0.5, 0, 0.9988], ["Ti", "1d", 0.5, 0.5, 0.4855], ["Ti", "2h", 0.5, 0.1779, 0.4997], ["O", "1a", 0, 0, 0.9997], ["O", "1b", 0, 0.5, 0.511], ["O", "1d", 0.5, 0.5, 0.0204], ["O", "2g", 0, 0.1681, 0.5046], ["O", "2h", 0.5, 0.1683, 0.0076], ["O", "2h", 0.5, 0.3379, 0.5106]], "relaxed_in": "r²SCAN+U (U = 1.4 eV on Ti)", "starting_structure": "a calculated one, made by putting other elements into a structure from the Materials Project or the Crystallography Open Database and relaxing it with the learned potential PET-OMat"}, "values": {"has_imaginary_modes": true, "most_imaginary_frequency_cm-1": -393, "most_imaginary_at": "q = (1/2, 1/2, 1/2)", "highest_frequency_cm-1": 740, "optical_frequencies_at_gamma_cm-1": [-158, 88, 94, 97, 102, 132, 132, 167, 168, 170, 183, 189, 202, 203, 213, 238, 244, 254, 261, 265, 269, 276, 283, 288, 297, 302, 308, 316, 320, 349, 364, 420, 420, 426, 435, 435, 437, 453, 484, 507, 510, 534, 542, 577, 627], "frequencies_at_zone_boundary_cm-1": {"q = (1/2, 1/2, 1/2)": [-393, 99, 103, 108, 116, 124, 124, 134, 145, 179, 182, 182, 201, 208, 216, 244, 252, 255, 260, 267, 286, 300, 312, 331, 331, 333, 341, 365, 376, 385, 388, 400, 403, 431, 435, 448, 451, 452, 458, 463, 475, 480, 519, 528, 548, 562, 576, 735], "q = (1/2, 0, 1/2)": [-347, 102, 108, 110, 113, 116, 120, 136, 145, 150, 167, 182, 214, 216, 221, 222, 244, 251, 252, 264, 300, 305, 312, 328, 330, 333, 346, 354, 377, 392, 395, 396, 402, 436, 440, 447, 449, 453, 453, 458, 474, 483, 511, 532, 549, 562, 576, 735], "q = (0, 1/2, 0)": [-158, 46, 51, 57, 59, 86, 98, 111, 112, 157, 163, 169, 173, 189, 191, 192, 196, 208, 235, 249, 252, 270, 271, 275, 289, 294, 295, 297, 308, 309, 320, 321, 353, 419, 419, 429, 431, 436, 437, 444, 453, 485, 514, 534, 536, 560, 577, 627], "q = (0, 0, 1/2)": [-134, 93, 97, 106, 106, 108, 112, 149, 153, 158, 185, 187, 196, 199, 208, 226, 249, 258, 278, 279, 282, 282, 296, 307, 313, 330, 333, 342, 343, 359, 373, 394, 397, 399, 401, 405, 418, 434, 438, 468, 487, 513, 515, 528, 547, 554, 579, 718], "q = (0, 1/2, 1/2)": [-134, 83, 95, 96, 105, 107, 120, 124, 148, 161, 177, 185, 198, 208, 209, 216, 242, 252, 255, 278, 283, 290, 295, 310, 322, 330, 333, 334, 342, 342, 377, 391, 392, 397, 399, 411, 420, 431, 441, 469, 498, 500, 515, 530, 533, 568, 578, 718], "q = (1/2, 1/2, 0)": [-132, 90, 96, 104, 105, 116, 116, 134, 158, 167, 168, 186, 199, 203, 222, 235, 260, 271, 275, 277, 290, 299, 303, 310, 315, 336, 338, 343, 350, 352, 379, 391, 392, 399, 399, 404, 405, 449, 457, 463, 466, 470, 497, 500, 529, 549, 569, 661], "q = (1/2, 0, 0)": [82, 89, 95, 104, 105, 113, 135, 145, 158, 163, 174, 185, 201, 205, 226, 228, 257, 259, 260, 278, 281, 283, 307, 307, 308, 335, 338, 346, 349, 365, 365, 391, 392, 395, 397, 411, 425, 437, 457, 463, 464, 468, 495, 515, 519, 549, 569, 661]}, "dispersion_cm-1": {"(ζ, 0, 0)": {"ζ = 0": [-158, 0, 0, 0, 88, 94, 97, 102, 132, 132, 167, 168, 170, 183, 189, 202, 203, 213, 238, 244, 254, 261, 265, 269, 276, 283, 288, 297, 302, 308, 316, 320, 349, 364, 420, 420, 426, 435, 435, 437, 453, 484, 507, 510, 534, 542, 577, 627], "ζ = 1/4*": [72, 82, 94, 95, 98, 108, 126, 131, 164, 166, 173, 180, 196, 209, 210, 236, 247, 251, 266, 269, 278, 286, 286, 291, 293, 303, 310, 314, 324, 326, 350, 363, 371, 385, 409, 420, 423, 427, 449, 458, 467, 477, 497, 502, 523, 544, 577, 636], "ζ = 1/2": [82, 89, 95, 104, 105, 113, 135, 145, 158, 163, 174, 185, 201, 205, 226, 228, 257, 259, 260, 278, 281, 283, 307, 307, 308, 335, 338, 346, 349, 365, 365, 391, 392, 395, 397, 411, 425, 437, 457, 463, 464, 468, 495, 515, 519, 549, 569, 661]}, "(0, ζ, 0)": {"ζ = 0": [-158, 0, 0, 0, 88, 94, 97, 102, 132, 132, 167, 168, 170, 183, 189, 202, 203, 213, 238, 244, 254, 261, 265, 269, 276, 283, 288, 297, 302, 308, 316, 320, 349, 364, 420, 420, 426, 435, 435, 437, 453, 484, 507, 510, 534, 542, 577, 627], "ζ = 1/4*": [-158, 26, 28, 49, 76, 77, 107, 108, 120, 149, 164, 169, 172, 185, 189, 199, 205, 209, 236, 246, 254, 268, 270, 277, 287, 288, 293, 298, 299, 310, 319, 320, 352, 400, 420, 421, 427, 433, 436, 437, 453, 484, 506, 524, 534, 542, 577, 633], "ζ = 1/2": [-158, 46, 51, 57, 59, 86, 98, 111, 112, 157, 163, 169, 173, 189, 191, 192, 196, 208, 235, 249, 252, 270, 271, 275, 289, 294, 295, 297, 308, 309, 320, 321, 353, 419, 419, 429, 431, 436, 437, 444, 453, 485, 514, 534, 536, 560, 577, 627]}, "(0, 0, ζ)": {"ζ = 0": [-158, 0, 0, 0, 88, 94, 97, 102, 132, 132, 167, 168, 170, 183, 189, 202, 203, 213, 238, 244, 254, 261, 265, 269, 276, 283, 288, 297, 302, 308, 316, 320, 349, 364, 420, 420, 426, 435, 435, 437, 453, 484, 507, 510, 534, 542, 577, 627], "ζ = 1/4*": [-78, 70, 84, 95, 98, 101, 114, 124, 136, 165, 181, 181, 192, 205, 206, 222, 241, 246, 248, 250, 273, 279, 288, 291, 291, 303, 307, 313, 326, 353, 361, 366, 373, 382, 413, 423, 429, 434, 439, 467, 475, 498, 510, 529, 529, 530, 580, 661], "ζ = 1/2": [-134, 93, 97, 106, 106, 108, 112, 149, 153, 158, 185, 187, 196, 199, 208, 226, 249, 258, 278, 279, 282, 282, 296, 307, 313, 330, 333, 342, 343, 359, 373, 394, 397, 399, 401, 405, 418, 434, 438, 468, 487, 513, 515, 528, 547, 554, 579, 718]}}, "density_of_states": {"bin_width_cm-1": 40, "percent_of_modes": [0, 1, 11, 4, 7, 9, 9, 11, 8, 7, 9, 7, 6, 5, 2, 0, 1, 1, 1], "percent_imaginary": 1.4}, "mean_frequency_cm-1": null, "zero_point_energy_meV_per_atom": null, "vibrational_entropy_J_per_K_mol_atoms": null, "isochoric_heat_capacity_J_per_K_mol_atoms": null}, "ground_state": {"method": "r²SCAN+U", "program": "our DFT code", "energy_above_hull_meV_per_atom": 40, "magnetic_order": "antiferromagnetic"}, "notes_on_the_results": {"notes": ["For the interpolation, each force constant is shared among its pair's periodic images, with weights that fall as the seventh power of their distance, and the shares are then adjusted to meet Born and Huang's conditions of rotational invariance and zero stress. That leaves the modes at the superlattice's own wavevectors as they were calculated.", "With so small a gap the electrons are smeared by 0.15 eV, as a metal's are, which can put some of them across it.", "The band gap in r²SCAN+U is too small for Born charges, so the LO–TO splitting is left out near Γ, and the top of each band of modes may be too low. So may the highest frequency, and any gap between the bands may be too wide or not be real.", "There are imaginary modes at 8 of the 10 wavevectors that were calculated. The lowest calculated mode is 393i cm⁻¹ at q = (1/2, 1/2, 1/2). It has 62% of its kinetic energy on O and 38% on Ti. O moves furthest. So the crystal, as calculated, would distort at 0 K.", "The sums over the modes don't count as values, since they need every mode to be real. With every imaginary mode, which is 1.4% of all, taken as a real one of the same size, the sums over the zone give a mean frequency of 313 cm⁻¹, a zero-point energy of 58.3 meV per atom, and at 298 K an entropy of 20.7 and a heat capacity of 20.2 J/(K·mol of atoms). The lowest gap in the spectrum runs from 583 to 622 cm⁻¹.", "In a magnet with a gap, an imaginary mode of over half the spectrum's highest frequency may mean that the electrons' calculated state is itself unstable, or nearly so, to another order of charges or orbitals. Its size may then be far off, and it needn't show that the real crystal distorts.", "The forces are those of its calculated antiferromagnetic order at 0 K.", "Its d or f orbitals are ordered, and how its modes split depends on which of their states the search found.", "The dispersion's lines are in the reciprocal axes of the conventional cell, and run from Γ up to the wave that doubles the primitive cell. A point with * is interpolated, which is least sure for the lowest branches, and can make a real mode imaginary, or an imaginary one real. Without the LO–TO splitting, its longitudinal modes may be too low at ζ = 0, and any interpolated point is less sure.", "The remaining notes are on the crystal's structure and ground state.", "The crystal's relaxation began in space group P4/mmm with 16 atoms in the primitive cell, and didn't keep that symmetry.", "The lowest calculated mixture of competing phases rests on the fitted energy of Ti, with which that metal's compounds are usually off by 0.1 eV for each of its atoms, and seldom by over 0.3. Alloys and other metal-rich compounds of Ti are left out in r²SCAN+U, and one of them might lower the mixture.", "Against the structure on which the magnetic orders were first compared, the lowest one's relaxation shifts atoms by up to 0.07 Å."]}, "run_times": {"this_property": ["Our DFT code, r²SCAN+U single point, 170 runs (spin-polarised): from 52 s (32 atoms, 128 k-points) to 17 min (128 atoms, 32 k-points) on 16 vCPUs (Intel Xeon), summing to 10 h.", "Our DFT code, r²SCAN+U single point, 19 runs (128 atoms, 32 k-points, spin-polarised): 3.3 to 5.9 min each on 32 vCPUs (Intel Xeon), summing to 85 min.", "phonopy, phonon spectrum and thermal properties from given force constants (16 atoms): 1 s on 4 vCPUs (AMD EPYC).", "phonopy, phonon spectrum and thermal properties from given force constants (16 atoms): 5 s on 1 vCPU (Intel Xeon).", "phonopy, phonon density of states from given force constants (16 atoms): 1 s on 1 vCPU (Intel Xeon).", "phonopy, phonon dispersion from given force constants (16 atoms): 1 s on 1 vCPU (Intel Xeon).", "Together these used 206 vCPU-hours."]}}